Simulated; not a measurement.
{"formula": "Sr3NiGe2O8", "space_group": "P-3m1", "property": "effective masses", "method": {"name": "r²SCAN+U without spin–orbit coupling or phonons, as the bare bands' conductivity masses, averaged over each edge's carriers at 300 K", "program": "The DFT code and BoltzTraP2 26.3.1"}, "notes": ["A carrier's mass is the harmonic mean over directions.", "The distance to the next band is the least at one k-point, among the states within 0.1 eV of the edge.", "The masses are averaged over magnetic domains.", "The moments are held in their order, which a real crystal may have lost at 300 K. Another order, even of nearly the same energy, can halve or double a heavy mass.", "Values are capped at 50 mₑ. A heavier mass is only rough, and the interpolation's noise can make it far too light.", "These masses can depend strongly on the U, and with the same U two codes differed by a quarter in one of our tests. Real carriers in such a crystal may hop as small polarons, which are left out.", "The remaining notes are on the crystal's structure and ground state.", "In our tests on oxides of divalent Mn or Ni, the gap in r²SCAN with a U was mostly too narrow, by up to 1.8 eV.", "r²SCAN+U can choose the wrong magnetic order, or give one to a crystal that really has none."], "caution": "Some of these results are doubtful; see the notes after them.", "values": {"electron_mass_mₑ": 5.6, "electron_masses_by_direction_mₑ": {"in the ab plane": 3.8, "along c": "over 50"}, "electron_density_of_states_mass_mₑ": 8.4, "effective_density_of_conduction_states_at_300_K_per_cm3": 6.1e+20, "distance_to_the_next_conduction_band_of_its_spin_eV": 0.11, "hole_mass_mₑ": 2.4, "hole_masses_by_direction_mₑ": {"in the ab plane": 1.6, "along c": 40}, "hole_density_of_states_mass_mₑ": 5.4, "effective_density_of_valence_states_at_300_K_per_cm3": 3.2e+20, "distance_to_the_next_valence_band_of_its_spin_eV": 0.07}, "structure": {"cell": {"a": 5.554, "c": 7.055}, "sites": [["Sr", "1a", 0, 0, 0], ["Sr", "2d", "1/3", "2/3", 0.3551], ["Ni", "1b", 0, 0, 0.5], ["Ge", "2d", "1/3", "2/3", 0.7879], ["O", "2d", "1/3", "2/3", 0.0296], ["O", "6i", 0.1666, 0.8334, 0.6851]], "relaxed_in": "r²SCAN+U (U = 2.4 eV on Ni)", "starting_structure": "a calculated one from the Alexandria database"}, "ground_state": {"method": "r²SCAN+U", "program": "dft", "energy_above_hull_meV_per_atom": 44, "magnetic_order": "antiferromagnetic"}, "notes_on_the_results": {"notes": ["Electrons: 3.79 mₑ in the ab plane and 110 along c, with a harmonic mean of 5.59. Their density-of-states mass, with all bands and valleys, is 8.41 mₑ. At the edge's own wavevector, the next band of its spin lies 0.26 eV higher. Among the states within 0.1 eV of the edge, that vertical distance falls to about 0.11 eV.", "HSE06 puts a band edge in another valley, so the masses may differ from these.", "The magnetic cell is twice as large as the crystal's primitive cell. That folds the bands, so the next band can be the same one, brought from another wavevector."], "on_the_method": {"known_error": "We have no test on magnets or on bands as narrow as its electrons', whose masses depend strongly on the functional and the U, and whose real carriers often hop as small polarons."}}, "run_times": {"this_property": ["r²SCAN+U single point with band energies, 5 runs (28 atoms, 144 k-points, spin-polarised): from 51 s (bands at 46 k-points) to 2.6 min (bands at 320 k-points) on 16 vCPUs (AMD EPYC), summing to 9.6 min.", "BoltzTraP2, band interpolation and Boltzmann transport (28 atoms, 28 bands, 555 irreducible k-points): 10 s on 4 vCPUs (AMD EPYC).", "Together these used 2.6 vCPU-hours."]}}